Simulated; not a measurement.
{"formula": "Rb3CuO2", "space_group": "P2_1/c", "property": "electronic permittivity and Born charges", "method": {"name": "HSE06 perturbation theory, with the ions held, on the structure from r²SCAN", "program": "dft", "known_error": "In our tests of HSE06 on 19 crystals without moments, the electronic permittivity was typically 2% from the measured one, and at worst 35% too low."}, "notes": ["The indices and the reflectance, at normal incidence, hold well below the gap and above the vibrations, and the polarisability is by Clausius and Mossotti's relation. A single permittivity is a mean over directions, and the single index and the reflectance follow from the mean electronic permittivity. The principal indices are listed lowest first, and the birefringence is their spread.", "Tensors have x along a and y in the plane of a and b, and a Born tensor is that of the atom at its site's listed position, with a row for each direction of the field. An element's sites are numbered in the structure's order.", "The structure's stability wasn't tested in HSE06.", "The remaining notes are on the crystal's structure and ground state.", "r²SCAN puts Cu's and Ag's filled d levels too high, so such a compound's gap is typically 0.8 to 1.5 eV too narrow, and can close."], "values": {"electronic_permittivity": 2.98, "refractive_index": 1.73, "principal_refractive_indices": [1.721, 1.726, 1.735], "birefringence": 0.014, "reflectance_below_the_gap": 0.071, "electronic_polarisability_Å3_per_formula_unit": 13.5, "electronic_permittivity_tensor": [[2.97, 0, 0.01], [0, 3.01, 0], [0.01, 0, 2.97]], "born_charges_e": [{"site": "Rb1", "mean": 1.16, "tensor": [[1.2, -0.03, -0.12], [-0.1, 1.1, -0.05], [-0.06, -0.08, 1.2]]}, {"site": "Rb2", "mean": 1.17, "tensor": [[1.06, 0.03, 0.07], [-0.02, 1.22, 0.04], [0, 0.08, 1.24]]}, {"site": "Rb3", "mean": 1.15, "tensor": [[1.17, 0.04, 0.04], [0, 1.19, -0.03], [0.04, -0.02, 1.09]]}, {"site": "Cu", "mean": 0.06, "tensor": [[0.5, -1.06, 0.41], [-1.14, 0.27, -0.41], [0.41, -0.39, -0.58]]}, {"site": "O1", "mean": -1.76, "tensor": [[-1.86, 0.54, -0.16], [0.53, -1.95, 0.17], [-0.16, 0.19, -1.48]]}, {"site": "O2", "mean": -1.79, "tensor": [[-2.07, 0.49, -0.23], [0.55, -1.83, 0.18], [-0.24, 0.17, -1.47]]}]}, "structure": {"cell": {"a": 6.723, "b": 9.668, "c": 9.404, "beta": 111.98}, "sites": [["Rb", "4e", 0.2368, 0.0228, 0.3749], ["Rb", "4e", 0.2542, 0.0338, 0.9954], ["Rb", "4e", 0.2579, 0.7084, 0.1872], ["Cu", "4e", 0.2093, 0.1796, 0.673], ["O", "4e", 0.0079, 0.699, 0.3786], ["O", "4e", 0.4311, 0.0619, 0.7224]], "relaxed_in": "r²SCAN", "starting_structure": "a measured one from the Crystallography Open Database"}, "ground_state": {"method": "r²SCAN", "program": "dft", "energy_above_hull_meV_per_atom": 0, "magnetic_order": "none"}, "run_times": {"this_property": ["HSE06 single point (24 atoms, 12 k-points): 28 s on 16 vCPUs (Intel Xeon).", "HSE06 DFPT permittivity and Born charges with their ground state (24 atoms, 12 k-points, further k-points of its own for the field's response): 3.3 min on 32 vCPUs (Intel Xeon).", "Together these used 1.9 vCPU-hours."]}}